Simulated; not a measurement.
{"formula": "BaRhSn5", "space_group": "P4/mmm", "property": "electric field gradients and quadrupole couplings", "method": {"name": "r²SCAN", "program": "dft", "known_error": "In our tests on 74 crystals, 83 quadrupole couplings of various elements lay typically 10% from the measured ones, and within 25% four times in five, though small ones can be far off."}, "notes": ["The gradients are for atoms at rest. Vzz is the tensor's principal value of largest size. A coupling is the size of eQVzz/h, for the isotope's tabulated quadrupole moment Q (Stone, IAEA, INDC(NDS)-0833, 2021). A site's number counts its element's sites in the structure's order.", "Spin–orbit coupling is left out, which can move the gradients at and beside Sn. In our tests it moved some heavy elements' by next to nothing, and Bi's in Bi₂Se₃ by over half.", "The remaining notes are on the crystal's structure and ground state.", "r²SCAN puts grey tin, the reference for Sn, about 0.1 eV per atom too far below white tin, the metal (against the real difference in Mehl et al., arXiv:2010.07168). So a metal's formation energy can be about 0.1 eV too high for each Sn atom, as our fit to measured intermetallics also finds, with a wide scatter. That changes its energy above the hull only where elemental Sn is a competing phase."], "caution": "Some of these results are doubtful; see the notes after them.", "structure": {"cell": {"a": 4.795, "c": 7.98}, "sites": [["Ba", "1a", 0, 0, 0], ["Rh", "1b", 0, 0, 0.5], ["Sn", "1c", 0.5, 0.5, 0], ["Sn", "4i", 0, 0.5, 0.3142]], "relaxed_in": "r²SCAN", "starting_structure": "a calculated one from the Alexandria database"}, "values": {"sites": {"Ba": {"Vzz_1e21_V_per_m2": 3.64, "asymmetry": 0.0, "Vzz_axis": "along c", "isotope": "137Ba", "quadrupole_coupling_size_MHz": 20.8, "highest_NQR_line_MHz": 10.4}, "Rh": {"Vzz_1e21_V_per_m2": null}, "Sn1": {"Vzz_1e21_V_per_m2": 16.2, "asymmetry": 0.0}, "Sn2": {"Vzz_1e21_V_per_m2": 17.9, "asymmetry": 0.04}}}, "ground_state": {"method": "r²SCAN", "program": "dft", "energy_above_hull_meV_per_atom": 114, "magnetic_order": "none"}, "notes_on_the_results": {"notes": ["In 10²¹ V/m², Vzz comes out as +0.37 (asymmetry 0.00) at Rh. That isn't given as a value, since it changes much with the k-points.", "At Sn1 and Sn2, a coarser mesh of k-points may change the gradient by up to a quarter, or by 0.04 × 10²¹ V/m² where it is small."]}, "run_times": {"this_property": ["r²SCAN single point with electric field gradients (7 atoms, 2,016 k-points): 12 s on 16 vCPUs (AMD EPYC).", "r²SCAN single point with electric field gradients (7 atoms, 980 k-points): 14 s on 4 vCPUs (AMD EPYC).", "Together these used 4.1 vCPU-minutes."]}}